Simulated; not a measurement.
{"formula": "HfPdSn", "space_group": "F-43m", "property": "relaxed structure and ground state", "method": {"name": "PBE", "program": "dft", "in_general": "The crystal is relaxed with density functional theory in a plane-wave PAW code, using PBE, a GGA functional, with spin. DFT starts from a learned potential's guess (PET-MAD or PET-OMat) where that lies near the starting structure, and from the starting structure too where the guess goes far. A few collinear magnetic orders are tried wherever a moment survives, and the relaxation keeps the starting symmetry unless such an order lowers it. All this is at 0 K, for perfectly ordered crystals, without zero-point energy, spin–orbit coupling, a Hubbard U or long-range dispersion forces."}, "structure": {"cell": {"a": 6.366}, "sites": [["Hf", "4a", 0, 0, 0], ["Pd", "4c", 0.25, 0.25, 0.25], ["Sn", "4b", 0.5, 0.5, 0.5]], "relaxed_in": "PBE", "starting_structure": "a measured one from the Crystallography Open Database", "before_relaxation": {"space_group": "F-43m", "cell": {"a": 6.299}, "sites": [["Hf", "4a", 0, 0, 0], ["Pd", "4c", 0.25, 0.25, 0.25], ["Sn", "4b", 0.5, 0.5, 0.5]]}}, "values": {"volume_Å3_per_atom": 21.5, "density_g_per_cm3": 10.39, "formation_energy_eV_per_atom": -0.701, "band_gap_eV": 0.38, "least_direct_gap_eV": 1.27, "magnetic_order": "none"}, "measured": ["Measured at an unlisted temperature: a = 6.299 Å (Marazza et al., Journal of the Less-Common Metals 39, 341, 1975; COD 1527754). The relaxed volume is 3.2% larger."], "notes_on_the_results": {"notes": ["Relaxed HfPdSn: space group F-43m, 3 atoms in the primitive cell, 21.50 Å³ per atom, 10.39 g/cm³", "Neighbours: Hf has 4 Pd at 2.76 Å and 6 Sn at 3.18 Å. Pd has 4 Hf at 2.76 Å and 4 Sn at 2.76 Å. Sn has 4 Pd at 2.76 Å and 6 Hf at 3.18 Å.", "Formation energy: −0.701 eV per atom, from hcp Hf (space group P6_3/mmc), fcc Pd (space group Fm-3m) and grey Sn (space group Fd-3m).", "Magnetism: no moments survive from a start with parallel spins.", "Band gap (PBE): 0.38 eV, indirect, from Γ to X. The least direct gap is 1.27 eV, at X."]}, "run_times": {"this_calculation": ["PBE single point, 2 runs (3 atoms): 3 s (5×5×5 k-mesh, spin-polarised) and 3 s (8×8×8 k-mesh) on 4 vCPUs (AMD EPYC).", "PBE relaxation (3 atoms, 7×7×7 k-mesh, 4 steps): 3 s on 4 vCPUs (AMD EPYC).", "PBE single point with band energies, 3 runs (3 atoms, 7×7×7 k-mesh): from 3 s (bands at 72 k-points) to 3 s (bands at 11 k-points) on 4 vCPUs (AMD EPYC), summing to 9 s.", "Together these used 72 vCPU-seconds."]}}